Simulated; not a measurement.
{"formula": "SrHfN2", "space_group": "R-3m", "property": "point defect", "of": {"defect": "Li on Sr's site"}, "method": {"name": "DD-RSH-CAM supercell at one k-point, with the atoms held where r²SCAN left them after a search in PBEsol, and corrected for its size", "program": "VASP 6.6.1, with our DFT code for the band gap and the permittivities, and pydefect 0.10.1 for the correction", "known_error": "Four deep acceptors' levels were 0.4 to 1.2 eV deeper than measured."}, "notes": ["Charges from +3 to −1 were calculated, in a supercell of 64 atoms whose images lie 9.7 Å apart. There, at one mean-value k-point, away from Γ, VASP relaxed 17 defect structures with PBEsol, and then, with r²SCAN, the best at each charge that the defect held. A relaxation stops, often at its first step in the second functional, once it is predicted to gain under 4 meV more in the first or 8 meV in the second, and that gain is counted. One that runs out of steps may have up to 50 meV left. The size correction (after Kumagai and Oba) uses a static permittivity of 39 to 143 by axis.", "Each charge's spin was chosen at a k-point that splits degenerate levels, and in PBEsol unless another came close there, so a higher one may be the true one. Only the nearest neighbours are listed, so longer bonds may be left out.", "The remaining notes are on the crystal's structure and ground state.", "A real form can lie above another if it is made at high pressure or temperature. DFT can also misrank two forms, as r²SCAN puts rutile above anatase, and hcp Co above bcc."], "caution": "Some of these results are doubtful; see the notes after them.", "structure": {"cell": {"a": 3.341, "c": 17.712}, "sites": [["Sr", "3a", 0, 0, 0], ["Hf", "3b", 0, 0, 0.5], ["N", "6c", 0, 0, 0.2328]], "relaxed_in": "r²SCAN", "starting_structure": "a calculated one from the Materials Project"}, "values": {"host_band_gap_eV": 1.27}, "ground_state": {"method": "r²SCAN", "program": "our DFT code", "energy_above_hull_meV_per_atom": 17, "magnetic_order": "none"}, "notes_on_the_results": {"notes": ["VASP then ran DD-RSH-CAM on four of the defect's structures and on the perfect cell, with the atoms held. Those are the states that were stable in r²SCAN or might become so, and the hybrid hasn't tested any other charge. The valence-band top is the perfect cell's highest level, moved by r²SCAN's step from its k-point to the true top, and the gap of 1.3 eV is DD-RSH-CAM's by our DFT code. These values leave out spin–orbit coupling, which narrows the ground state's gap by 0.04 eV. DD-RSH-CAM's share of exact exchange falls from 100% at short range to 12% at long range, which is the inverse of the crystal's electronic permittivity, and is half way between at 0.3 Å. Where a band edge is made of d levels whose shell isn't full, DD-RSH-CAM's gap can be far too wide: by 1 to 3 eV in the monoxides from MnO to NiO (Liu et al., 2020, J. Phys.: Condens. Matter 32, 015502). In our tests it is 0.7 eV too wide in TiO₂, whose shell is empty, and in LiCoO₂, whose cobalt has no moment, it is 6.5 eV where HSE06 gives 4.2.", "As the Fermi level rises through the gap, the defect's charge goes from +3 to −1. (+3/−1) lies 0.49 eV above the valence-band top and 0.78 eV below the conduction-band bottom. It takes more than one electron at once (negative U), and there the charge +2 lies 0.34 eV higher, +1 lies 1.07 eV higher and 0 lies 0.49 eV higher by a hydrogen-like estimate.", "Counting from the valence-band top, the study from r²SCAN's energies, in HSE06's gap of 1.2 eV, has (+3/−1) at 0.24 eV. That puts (+3/−1) 0.95 eV below HSE06's conduction-band bottom.", "At a charge of −1, it has 3 N at 2.10 Å, where Sr had 6 N at 2.63 Å (of which 3 N are now 3.37 Å away), and lies 0.9 Å off the site. At a charge of +3, with two unpaired electrons and 82% of the atoms' spin on two N, it has 5 N at 2.08 to 2.24 Å, where Sr had 6 N at 2.63 Å (of which 1 N is now 3.45 Å away), and lies 0.8 Å off the site, and 2 N atoms have moved 1.2 Å towards the defect's site, and two N have formed a bond of 1.30 Å.", "At a charge of +3, DD-RSH-CAM leaves a force of 1.8 eV/Å, net of any in the perfect cell, on an atom, so that state might gain up to some tenths of an eV by relaxing.", "The remaining notes are on the crystal's structure and ground state.", "The crystal lies 17 meV per atom above another structure of this formula, one from the Materials Project in space group P4/nmm.", "At its size, the gap in r²SCAN is typically 20 to 40% too narrow, by our tests, and can be under half the real one."]}, "run_times": {"this_property": ["Our DFT code, r²SCAN DFPT permittivity and Born charges with their ground state (4 atoms, 400 k-points, 1,350-point k-mesh for the density and further k-points of its own for the field's response): 62 s on 4 vCPUs (AMD EPYC).", "Our DFT code, RPA@r²SCAN dielectric matrix at one q-point with its ground state (4 atoms, 16 k-points, 512 empty bands, 150 eV screening cutoff): 5 s on 4 vCPUs (AMD EPYC).", "Our DFT code, DD-RSH-CAM single point (4 atoms, 256 k-points): 23 s on 16 vCPUs (AMD EPYC).", "Our DFT code, r²SCAN single point (4 atoms, 196 k-points): 7 s on 4 vCPUs (Intel Xeon).", "Our DFT code, HSE06 single point (4 atoms, 256 k-points): 21 s on 16 vCPUs (AMD EPYC).", "Our DFT code, r²SCAN single point with band energies (4 atoms, 432 k-points, bands at 4 k-points): 10 s on 4 vCPUs (Intel Xeon).", "Our DFT code, r²SCAN DFPT Γ-point phonons, permittivity and Born charges with their ground state (4 atoms, 400 k-points, 1,350-point k-mesh for the density and further k-points of its own for the field's response): 3.5 min on 4 vCPUs (AMD EPYC).", "pydefect, finite-size charge corrections, 27 runs: 2 to 4 s each on 4 vCPUs, summing to 62 s.", "Its runs, timed or not, include those on the perfect crystal, and the semilocal search for the defect's structures."]}}